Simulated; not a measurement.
{"formula": "Sr11Al4Sn3", "space_group": "Fm-3m", "property": "orbital make-up of the electronic states", "method": {"name": "r²SCAN, with Löwdin's projections of the states", "program": "our DFT code", "known_error": "In our tests on 61 crystals, our DFT code and VASP agreed within 0.05 eV on a centre and 1 point on a share nine times in ten, but another choice of orbitals often changes a share by 10 to 60% of itself, and typically moves a centre by 0.1 eV, or by 0.3 for an early metal's d and 0.7 for a metal's p."}, "notes": ["Our DFT code projects the states on free atoms' orbitals, made orthogonal by Löwdin's method, and our own script averages over energy, so counts and shares are approximate.", "A shell's centre is the mean energy of the middle 80% of its filled states, over all its element's atoms, and its marks are the means around their 10% and 90% points. Its count includes its share of the bonds, so a formally empty shell has one too.", "Energies are from the Fermi level, and states are counted down to −17 eV. A shell may have gaps between its marks, so its centre is a mean and needn't be a level. Weight in a distant band can pull a mark far out, and the centre too.", "Densities of states are of both spins, and are converged to about 5%, except beside narrow peaks and in dips. Those at the Fermi level are averaged over about 0.1 eV, so beside a steep edge they take in its tail.", "The rest of the states lies in shells that aren't named, such as most elements' outer s, or in no orbital, as between the atoms. Most metals' empty p shells aren't projected on, so their neighbours' counts and shares take in part of that weight.", "The empty d shell of Sr is projected on for the shares, and not for the counts.", "The d shell of Sr is wide enough to take in part of the neighbours' states, so its weight at the Fermi level can be too high.", "These states are calculated without spin–orbit coupling, which would split Sn 5p.", "The remaining notes are on the crystal's structure and ground state.", "r²SCAN can give a metal moments that are too large, or that the real one lacks, and can choose the wrong order."], "caution": "The crystal's structure or ground state is in some doubt; see the notes after the results.", "structure": {"cell": {"a": 17.402}, "sites": [["Sr", "4a", 0, 0, 0], ["Sr", "4b", 0.5, 0.5, 0.5], ["Sr", "32f", 0.3711, 0.3711, 0.3711], ["Sr", "48h", 0, 0.1661, 0.1661], ["Al", "32f", 0.1949, 0.1949, 0.1949], ["Sn", "24e", 0.2834, 0, 0]], "relaxed_in": "r²SCAN", "starting_structure": "a calculated one from the Materials Project"}, "values": {"filled_shells": {"Al 3p": {"electrons_per_atom": 2.9, "centre_eV": -1.87, "lower_mark_eV": -4.9, "upper_mark_eV": -0.7}, "Sn 5s": {"electrons_per_atom": 1.7, "centre_eV": -6.78, "lower_mark_eV": -7.0, "upper_mark_eV": -5.5}, "Sn 5p": {"electrons_per_atom": 4.4, "centre_eV": -1.28, "lower_mark_eV": -2.3, "upper_mark_eV": -0.6}}, "states_at_the_fermi_level_per_eV_per_atom": 0.23, "mean_states_per_eV_per_atom_in_ranges_from_the_fermi_level": {"−1.5 to 0 eV": 0.72, "−0.3 to 0 eV": 0.18, "0 to 0.3 eV": 0.39, "0 to 1.5 eV": 0.89}, "shares_at_the_fermi_level_percent": {"Sr 4d": 69, "Al 3p": 7, "Sn 5p": 7, "the rest": 17}, "states_at_the_fermi_level_per_eV_per_atom_of_its_element": {"Sr 4d": 0.26, "Al 3p": 0.075, "Sn 5s": 0.005, "Sn 5p": 0.096}}, "ground_state": {"method": "r²SCAN", "program": "our DFT code", "energy_above_hull_meV_per_atom": 11, "magnetic_order": "ferromagnetic", "kind_of_order_is_decided_in_this_method": false}, "notes_on_the_results": {"notes": ["Within 1.5 eV of the Fermi level the density of states, per eV and atom and averaged over about 0.1 eV, is highest (1.38) at −0.85 eV. It stays above half of that from −1.53 to −0.58 eV, which reaches beyond those 1.5 eV. Within 1.5 eV of the Fermi level it is lowest (0.070) at −0.30 eV.", "The remaining notes are on the crystal's structure and ground state.", "The magnetic order is undecided, since the lowest states are too close to rank with confidence.", "A distortion to a lower symmetry strains the crystal by up to 0.3% and shifts atoms by up to 0.05 Å, which is averaged out in the structure that is given."]}, "run_times": {"this_property": ["Our DFT code, r²SCAN single point with density of states, 4 runs (72 atoms, 4×4×4 k-mesh, 7×7×7 k-mesh for the density of states, spin-polarised): 24 to 37 min each on 32 vCPUs (AMD EPYC), summing to 2.1 h.", "Of these, the runs added for the analysis of the shells (methods run: r²SCAN) used 33 vCPU-hours.", "Of these, the runs added for the analysis of the Fermi level (methods run: r²SCAN) used 32 vCPU-hours.", "A calculation may also rest on runs that weren't added for it."]}}